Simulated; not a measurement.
{"material": "Ag(111) on MoO₂(010) (tugarinovite structure)", "family": "metal films on metallic oxides", "design": {"metal": "Ag(111)", "substrate": "MoO2(010)"}, "interface": "Ag(111) on MoO₂(010) (tugarinovite structure)", "metal_structure": "fcc", "model": "A clean film on a clean face, at 0 K. It is strained to a common cell with at least six of its atoms to a layer, and never to a smaller one or a multiple of that, even where the two lattices match, so it usually meets the face at many different sites. The work of adhesion is the work to part them, or twice the metal's surface energy if that is less. The contact angle follows from it by the Young–Dupré equation.", "method": "r²SCAN+rVV10 with PAW at 450 eV, in the DFT code. The learned potential PET-MAD searched for the face's reconstruction and the film's placing, and DFT relaxed the lowest that it found, with the ceramic's lower half held and the film's outer layers rigid. There is no dipole correction. Each material's crystal and surface energy, and an insulator's band edges, were calculated once beforehand, and aren't among this design's timed runs.", "check_against_measurements": {"summary": "No measurement of wetting was found for these crystals, so the values are unchecked. On insulating oxides and halides, the same method's changes were 0.73 J/m² off, against 0.84 for predicting none.", "properties": {}}, "known_limit": "There is no Hubbard U, and no spin unless the metal is a magnet, so the oxide's metal ions at the cut face may be poorly described.", "work_of_adhesion_J_per_m2": 0.76, "work_to_part_J_per_m2": 0.76, "work_to_part_before_sides_relax_J_per_m2": 0.82, "work_to_part_by_PET_MAD_J_per_m2": 0.27, "contact_angle_degrees": 113, "metal_surface_energy_J_per_m2": 1.24, "ceramic_surface_energy_mean_of_both_faces_J_per_m2": 2.05, "first_layer_above_highest_ceramic_atom_angstrom": 2.18, "first_layer_to_nearest_ceramic_atom": {"Ag–O": {"least_angstrom": 2.29, "mean_angstrom": 2.7}, "Ag–Mo": {"least_angstrom": 3.6, "mean_angstrom": 3.92}}, "in_the_top_angstrom_of_a_cell_of_the_bare_face": "2 O", "area_angstrom2": 107.4, "film_principal_strains": [0.0646, -0.0646], "angle_as_laid_between_film_shortest_in_plane_bond_and_face_shortest_repeat_degrees": 12.4, "k_mesh": [3, 3, 1], "crystals": ["MoO₂ is indexed in P21/c, with a = 5.522 Å, b = 4.864 Å, c = 5.625 Å, β = 120.2°, as DFT relaxed it. It started from the Materials Project's entry mp-559140, which PET-MAD relaxed first."], "structure_relaxed_by_PET_MAD": {"cell_angstrom": [[-8.476, -4.774, 0.0], [5.549, -9.549, 0.0], [0.0, 0.0, 30.341]], "elements": ["O", "O", "O", "O", "O", "O", "O", "O", "Mo", "Mo", "Mo", "Mo", "Mo", "Mo", "Mo", "Mo", "O", "O", "O", "O", "O", "O", "O", "O", "O", "O", "O", "O", "O", "O", "O", "O", "Mo", "Mo", "Mo", "Mo", "Mo", "Mo", "Mo", "Mo", "O", "O", "O", "O", "O", "O", "O", "O", "O", "O", "O", "O", "O", "O", "O", "O", "Mo", "Mo", "Mo", "Mo", "Mo", "Mo", "Mo", "Mo", "O", "O", "O", "O", "O", "O", "O", "O", "O", "O", "O", "O", "O", "O", "O", "O", "Mo", "Mo", "Mo", "Mo", "Mo", "Mo", "Mo", "Mo", "O", "O", "O", "O", "O", "O", "O", "O", "Ag", "Ag", "Ag", "Ag", "Ag", "Ag", "Ag", "Ag", "Ag", "Ag", "Ag", "Ag", "Ag", "Ag", "Ag", "Ag", "Ag", "Ag", "Ag", "Ag", "Ag", "Ag", "Ag", "Ag", "Ag", "Ag", "Ag", "Ag", "Ag", "Ag", "Ag", "Ag", "Ag", "Ag", "Ag", "Ag", "Ag", "Ag", "Ag", "Ag", "Ag", "Ag", "Ag", "Ag", "Ag", "Ag", "Ag", "Ag", "Ag", "Ag", "Ag", "Ag", "Ag", "Ag", "Ag", "Ag", "Ag", "Ag", "Ag", "Ag"], "positions_angstrom": [[1.488, -7.12, 5.5], [-1.363, -11.894, 5.5], [-1.287, -2.346, 5.5], [-4.137, -7.12, 5.5], [2.067, -4.307, 5.949], [-0.783, -9.082, 5.949], [4.842, -9.082, 5.949], [-3.558, -4.307, 5.949], [-2.057, -3.482, 6.766], [-4.908, -8.257, 6.766], [0.717, -8.257, 6.766], [-2.133, -13.031, 6.766], [1.92, -5.946, 6.934], [-0.931, -10.72, 6.934], [-0.855, -1.171, 6.934], [-3.706, -5.946, 6.934], [-1.958, -5.354, 7.657], [-4.809, -10.129, 7.657], [0.816, -10.129, 7.657], [-7.584, -5.354, 7.657], [-0.398, -2.894, 7.828], [-3.249, -7.668, 7.828], [2.376, -7.668, 7.828], [-0.474, -12.443, 7.828], [-0.414, -7.707, 8.226], [-3.265, -12.482, 8.226], [-3.189, -2.933, 8.226], [-6.039, -7.707, 8.226], [0.76, -5.299, 8.269], [-2.091, -10.074, 8.269], [3.534, -10.074, 8.269], [-4.865, -5.299, 8.269], [-0.876, -6.073, 9.26], [-3.727, -10.847, 9.26], [1.898, -10.847, 9.26], [-6.502, -6.073, 9.26], [0.807, -3.465, 9.29], [-2.044, -8.239, 9.29], [3.581, -8.239, 9.29], [-4.818, -3.465, 9.29], [-0.866, -4.247, 10.223], [-3.716, -9.022, 10.223], [1.909, -9.022, 10.223], [-6.491, -4.247, 10.223], [0.379, -1.846, 10.324], [-2.472, -6.62, 10.324], [3.154, -6.62, 10.324], [0.303, -11.395, 10.324], [0.324, -6.631, 10.671], [-2.524, -11.4, 10.676], [-2.446, -1.854, 10.671], [-5.303, -6.627, 10.672], [1.939, -4.239, 10.77], [-0.909, -9.013, 10.771], [4.72, -9.012, 10.77], [-3.682, -4.237, 10.768], [-1.998, -3.491, 11.659], [-4.857, -8.264, 11.66], [0.773, -8.269, 11.662], [-2.075, -13.038, 11.663], [1.921, -6.07, 11.719], [-0.923, -10.842, 11.726], [-0.846, -1.296, 11.72], [-3.704, -6.068, 11.718], [-2.025, -5.314, 12.737], [-4.877, -10.09, 12.735], [0.758, -10.089, 12.75], [-7.645, -5.313, 12.741], [-0.424, -2.924, 12.83], [-3.28, -7.693, 12.814], [2.344, -7.698, 12.83], [-0.5, -12.469, 12.827], [-0.403, -7.728, 13.245], [-3.251, -12.494, 13.252], [-3.174, -2.946, 13.241], [-6.035, -7.718, 13.253], [0.833, -5.321, 13.252], [-2.015, -10.094, 13.268], [3.613, -10.1, 13.244], [-4.793, -5.323, 13.252], [-0.886, -6.001, 14.051], [-3.747, -10.758, 14.059], [1.904, -10.776, 14.066], [-6.514, -5.993, 14.067], [0.75, -3.486, 14.154], [-2.107, -8.248, 14.139], [3.536, -8.265, 14.131], [-4.866, -3.485, 14.141], [-0.474, -4.553, 15.317], [-3.393, -9.251, 15.283], [2.376, -9.342, 15.337], [-6.085, -4.514, 15.312], [-7.27, -6.982, 15.572], [-1.625, -7.011, 15.556], [-4.506, -11.754, 15.541], [-4.358, -2.252, 15.572], [-0.172, -13.197, 17.704], [-0.702, -16.061, 17.762], [1.356, -18.239, 17.61], [-2.165, -10.91, 17.804], [-3.385, -16.55, 17.784], [-1.267, -18.893, 17.816], [0.741, -21.079, 17.802], [-2.802, -13.733, 17.84], [-6.007, -17.271, 17.749], [-3.93, -19.396, 17.671], [-1.884, -21.706, 17.833], [-5.422, -14.401, 17.685], [1.913, -15.344, 17.812], [-4.498, -22.336, 17.799], [-8.056, -15.012, 17.772], [-0.63, -11.627, 20.099], [-1.223, -14.48, 20.117], [0.824, -16.722, 20.076], [2.854, -18.866, 20.1], [-3.877, -15.063, 20.128], [-1.825, -17.303, 20.138], [0.243, -19.555, 20.119], [-3.277, -12.184, 20.16], [-6.491, -15.708, 20.103], [-4.455, -17.946, 20.084], [-2.415, -20.153, 20.13], [-5.893, -12.871, 20.117], [-7.089, -18.569, 20.122], [-5.027, -20.784, 20.119], [-2.984, -23.054, 20.14], [-1.157, -10.033, 22.488], [-1.742, -12.898, 22.488], [0.303, -15.126, 22.488], [2.348, -17.354, 22.488], [-4.372, -13.534, 22.488], [-2.328, -15.762, 22.488], [-0.283, -17.99, 22.488], [1.762, -20.219, 22.488], [-7.002, -14.171, 22.488], [-4.958, -16.399, 22.488], [-2.913, -18.627, 22.488], [-0.868, -20.855, 22.488], [-7.588, -17.036, 22.488], [-5.543, -19.264, 22.488], [-3.498, -21.492, 22.488], [-0.184, -13.428, 24.841], [-0.769, -16.293, 24.841], [1.276, -18.521, 24.841], [-2.229, -11.2, 24.841], [-3.399, -16.93, 24.841], [-1.354, -19.158, 24.841], [0.69, -21.386, 24.841], [-2.814, -14.065, 24.841], [-6.029, -17.566, 24.841], [-3.985, -19.794, 24.841], [-1.94, -22.022, 24.841], [-5.444, -14.701, 24.841], [1.861, -15.656, 24.841], [-4.57, -22.659, 24.841], [-8.074, -15.338, 24.841]]}, "structure_relaxed_by_DFT": {"cell_angstrom": [[-8.476, -4.774, 0.0], [5.549, -9.549, 0.0], [0.0, 0.0, 30.341]], "elements": ["O", "O", "O", "O", "O", "O", "O", "O", "Mo", "Mo", "Mo", "Mo", "Mo", "Mo", "Mo", "Mo", "O", "O", "O", "O", "O", "O", "O", "O", "O", "O", "O", "O", "O", "O", "O", "O", "Mo", "Mo", "Mo", "Mo", "Mo", "Mo", "Mo", "Mo", "O", "O", "O", "O", "O", "O", "O", "O", "O", "O", "O", "O", "O", "O", "O", "O", "Mo", "Mo", "Mo", "Mo", "Mo", "Mo", "Mo", "Mo", "O", "O", "O", "O", "O", "O", "O", "O", "O", "O", "O", "O", "O", "O", "O", "O", "Mo", "Mo", "Mo", "Mo", "Mo", "Mo", "Mo", "Mo", "O", "O", "O", "O", "O", "O", "O", "O", "Ag", "Ag", "Ag", "Ag", "Ag", "Ag", "Ag", "Ag", "Ag", "Ag", "Ag", "Ag", "Ag", "Ag", "Ag", "Ag", "Ag", "Ag", "Ag", "Ag", "Ag", "Ag", "Ag", "Ag", "Ag", "Ag", "Ag", "Ag", "Ag", "Ag", "Ag", "Ag", "Ag", "Ag", "Ag", "Ag", "Ag", "Ag", "Ag", "Ag", "Ag", "Ag", "Ag", "Ag", "Ag", "Ag", "Ag", "Ag", "Ag", "Ag", "Ag", "Ag", "Ag", "Ag", "Ag", "Ag", "Ag", "Ag", "Ag", "Ag"], "positions_angstrom": [[1.488, -7.12, 5.5], [-1.363, -11.894, 5.5], [-1.287, -2.346, 5.5], [-4.137, -7.12, 5.5], [2.067, -4.307, 5.949], [-0.783, -9.082, 5.949], [4.842, -9.082, 5.949], [-3.558, -4.307, 5.949], [-2.057, -3.482, 6.766], [-4.908, -8.257, 6.766], [0.717, -8.257, 6.766], [-2.133, -13.031, 6.766], [1.92, -5.946, 6.934], [-0.931, -10.72, 6.934], [-0.855, -1.171, 6.934], [-3.706, -5.946, 6.934], [-1.958, -5.354, 7.657], [-4.809, -10.129, 7.657], [0.816, -10.129, 7.657], [-7.584, -5.354, 7.657], [-0.398, -2.894, 7.828], [-3.249, -7.668, 7.828], [2.376, -7.668, 7.828], [-0.474, -12.443, 7.828], [-0.414, -7.707, 8.226], [-3.265, -12.482, 8.226], [-3.189, -2.933, 8.226], [-6.039, -7.707, 8.226], [0.76, -5.299, 8.269], [-2.091, -10.074, 8.269], [3.534, -10.074, 8.269], [-4.865, -5.299, 8.269], [-0.876, -6.073, 9.26], [-3.727, -10.847, 9.26], [1.898, -10.847, 9.26], [-6.502, -6.073, 9.26], [0.807, -3.465, 9.29], [-2.044, -8.239, 9.29], [3.581, -8.239, 9.29], [-4.818, -3.465, 9.29], [-0.866, -4.247, 10.223], [-3.716, -9.022, 10.223], [1.909, -9.022, 10.223], [-6.491, -4.247, 10.223], [0.379, -1.846, 10.324], [-2.472, -6.62, 10.324], [3.154, -6.62, 10.324], [0.303, -11.395, 10.324], [0.315, -6.616, 10.697], [-2.533, -11.387, 10.7], [-2.456, -1.84, 10.7], [-5.309, -6.612, 10.699], [1.921, -4.245, 10.788], [-0.929, -9.022, 10.789], [4.698, -9.022, 10.789], [-3.7, -4.246, 10.788], [-2.005, -3.484, 11.666], [-4.861, -8.254, 11.665], [0.765, -8.26, 11.662], [-2.082, -13.031, 11.666], [1.942, -6.098, 11.712], [-0.904, -10.874, 11.718], [-0.826, -1.327, 11.717], [-3.679, -6.098, 11.717], [-1.97, -5.303, 12.718], [-4.824, -10.073, 12.708], [0.806, -10.078, 12.715], [-7.593, -5.3, 12.716], [-0.39, -2.992, 12.778], [-3.244, -7.765, 12.774], [2.383, -7.764, 12.767], [-0.465, -12.537, 12.775], [-0.38, -7.744, 13.312], [-3.231, -12.515, 13.313], [-3.15, -2.969, 13.312], [-6.012, -7.737, 13.321], [0.977, -5.45, 13.365], [-1.862, -10.232, 13.388], [3.761, -10.234, 13.377], [-4.65, -5.448, 13.37], [-0.81, -5.961, 14.029], [-3.666, -10.72, 14.019], [1.966, -10.734, 14.03], [-6.441, -5.947, 14.036], [0.724, -3.611, 14.106], [-2.126, -8.385, 14.094], [3.499, -8.386, 14.083], [-4.894, -3.608, 14.094], [-0.289, -4.688, 15.426], [-3.192, -9.418, 15.414], [2.462, -9.417, 15.402], [-5.938, -4.631, 15.419], [-7.346, -6.976, 15.431], [-1.712, -7.006, 15.42], [-4.58, -11.752, 15.388], [-4.435, -2.224, 15.437], [-0.155, -13.18, 17.626], [-0.688, -16.094, 17.612], [1.345, -18.219, 17.538], [-2.163, -10.909, 17.623], [-3.366, -16.556, 17.609], [-1.265, -18.932, 17.644], [0.746, -21.086, 17.654], [-2.78, -13.737, 17.655], [-5.984, -17.305, 17.599], [-3.931, -19.42, 17.644], [-1.867, -21.752, 17.65], [-5.389, -14.446, 17.637], [1.928, -15.371, 17.62], [-4.482, -22.347, 17.634], [-8.041, -15.041, 17.577], [-0.637, -11.623, 19.927], [-1.226, -14.497, 19.943], [0.822, -16.71, 19.918], [2.858, -18.89, 19.934], [-3.87, -15.079, 19.952], [-1.825, -17.33, 19.944], [0.242, -19.557, 19.948], [-3.276, -12.2, 19.964], [-6.499, -15.732, 19.94], [-4.455, -17.939, 19.945], [-2.404, -20.185, 19.954], [-5.896, -12.876, 19.96], [-7.084, -18.593, 19.942], [-5.026, -20.81, 19.95], [-2.981, -23.073, 19.936], [-1.157, -10.039, 22.282], [-1.742, -12.903, 22.282], [0.302, -15.131, 22.282], [2.347, -17.36, 22.282], [-4.373, -13.54, 22.282], [-2.328, -15.768, 22.282], [-0.283, -17.996, 22.282], [1.762, -20.224, 22.282], [-7.003, -14.176, 22.282], [-4.958, -16.405, 22.282], [-2.913, -18.633, 22.282], [-0.868, -20.861, 22.282], [-7.588, -17.041, 22.282], [-5.543, -19.269, 22.282], [-3.498, -21.497, 22.282], [-0.184, -13.434, 24.635], [-0.77, -16.298, 24.635], [1.275, -18.527, 24.635], [-2.229, -11.206, 24.635], [-3.4, -16.935, 24.635], [-1.355, -19.163, 24.635], [0.69, -21.391, 24.635], [-2.814, -14.07, 24.635], [-6.03, -17.572, 24.635], [-3.985, -19.8, 24.635], [-1.94, -22.028, 24.635], [-5.444, -14.707, 24.635], [1.861, -15.662, 24.635], [-4.57, -22.664, 24.635], [-8.075, -15.344, 24.635]]}, "run_times": ["search of a film's placings with PET-MAD (156 atoms): 84 s on 16 vCPUs (AMD EPYC).", "r²SCAN+rVV10 relaxation of a slab, 5 runs (60 to 156 atoms): 98 to 1,474 s each on 16 vCPUs (Intel Xeon)."]}